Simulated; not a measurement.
{"formula": "AgInF5", "space_group": "Immm", "property": "phonon spectrum", "method": {"name": "harmonic phonons by finite displacements in r²SCAN", "program": "Our DFT code for the forces and phonopy 4.13 for the interpolation, with our own scripts for the force constants and sums", "known_error": "In our tests of r²SCAN, 11 of 136 crystals with a measured structure had an imaginary mode, and in 7 crystals whose lowest mode was at 20i to 73i cm⁻¹, VASP's lay within 9 cm⁻¹ of it."}, "notes": ["The force constants are from frozen waves at 6 distinct wavevectors, on a superlattice that is at least 8 Å across.", "Its magnetic state has less symmetry than its space group, as has any distortion that comes with it, which can split modes, and where it makes two kinds of one named point, the softer is listed.", "The LO–TO splitting is from Born charges and ε∞ found by perturbation theory in our DFT code with PBEsol+U, on the crystal as relaxed in PBEsol+U, with a U of 5 eV on Ag, so the longitudinal modes and the highest frequency are less sure than the rest.", "The optical frequencies at Γ are without the shift of the longitudinal modes.", "The zone's boundary is listed only where a wave doubles the cell.", "The dispersion's lines are in the reciprocal axes of the conventional cell, and run from Γ up to the wave that doubles the primitive cell. A point with * is interpolated, which is least sure for the lowest branches, and can make a real mode imaginary. At ζ = 0 the longitudinal modes have their shift for that direction. On a superlattice under 10 Å across, a low mode with * can be off by half or more, as one was in our test of HfVGe. The moments make some equivalent directions unlike. Each line is only one of those, and its indices don't say which.", "A negative frequency is an imaginary one.", "Wavevectors q are in the reciprocal axes of the conventional cell.", "The remaining notes are on the crystal's structure and ground state.", "r²SCAN can choose the wrong magnetic order, or give one to a crystal that really has none."], "caution": "Some of these results are doubtful; see the notes after them.", "values": {"has_imaginary_modes": true, "most_imaginary_frequency_cm-1": -138, "most_imaginary_at": "q = (0, 1/2, 1/2)", "highest_frequency_cm-1": 640, "optical_frequencies_at_gamma_cm-1": [-114, -48, 52, 101, 105, 115, 122, 138, 168, 170, 186, 215, 241, 438, 441, 534, 558, 607], "highest_longitudinal_frequency_at_gamma_cm-1": 640, "frequencies_at_zone_boundary_cm-1": {"q = (0, 1/2, 1/2)": [-138, 65, 65, 66, 78, 86, 110, 117, 123, 134, 141, 160, 164, 207, 217, 217, 385, 500, 566, 576, 607], "q = (0, 0, 1)": [-115, 38, 52, 52, 58, 64, 75, 100, 104, 115, 143, 150, 162, 199, 219, 270, 440, 485, 536, 559, 607], "q = (1/2, 1/2, 0)": [-57, 45, 52, 55, 56, 92, 121, 141, 148, 152, 182, 192, 199, 243, 255, 283, 343, 495, 500, 533, 624], "q = (1/2, 0, 1/2)": [-53, 37, 55, 58, 92, 96, 135, 138, 148, 170, 173, 188, 189, 223, 232, 290, 419, 442, 499, 529, 634]}, "dispersion_cm-1": {"(ζ, 0, 0)": {"ζ = 0": [-114, -48, 0, 0, 0, 51, 101, 105, 115, 122, 148, 168, 170, 186, 241, 288, 438, 441, 534, 558, 640], "ζ = 1/4*": [-73, -36, 32, 37, 38, 93, 108, 136, 154, 155, 171, 174, 180, 186, 242, 284, 430, 438, 529, 535, 635], "ζ = 1/2*": [-52, -50, 33, 61, 63, 98, 115, 143, 149, 166, 167, 183, 223, 232, 247, 291, 419, 441, 498, 536, 623], "ζ = 3/4*": [-73, 34, 58, 63, 71, 88, 90, 130, 132, 147, 154, 174, 184, 197, 241, 260, 430, 465, 523, 536, 622], "ζ = 1": [-115, 38, 52, 52, 58, 64, 75, 100, 104, 115, 143, 150, 162, 199, 219, 270, 440, 485, 536, 559, 607]}, "(0, ζ, 0)": {"ζ = 0": [-114, -48, 0, 0, 0, 83, 101, 105, 115, 138, 153, 170, 180, 186, 215, 241, 438, 506, 534, 558, 607], "ζ = 1/4*": [-128, -37, 28, 45, 53, 87, 104, 104, 114, 140, 149, 169, 183, 183, 215, 248, 418, 518, 535, 559, 607], "ζ = 1/2*": [-138, 20, 53, 60, 77, 89, 102, 104, 111, 134, 142, 164, 176, 194, 217, 260, 398, 525, 536, 559, 607], "ζ = 3/4*": [-129, 40, 61, 63, 67, 76, 89, 100, 112, 112, 143, 154, 168, 199, 218, 268, 414, 509, 536, 559, 607], "ζ = 1": [-115, 38, 52, 52, 58, 64, 75, 100, 104, 115, 143, 150, 162, 199, 219, 270, 440, 485, 536, 559, 607]}, "(0, 0, ζ)": {"ζ = 0": [-114, -48, 0, 0, 0, 51, 101, 105, 119, 122, 138, 168, 186, 201, 215, 246, 438, 441, 558, 607, 618], "ζ = 1/4*": [-114, -31, 9, 16, 52, 73, 89, 112, 117, 118, 139, 164, 190, 203, 215, 225, 441, 442, 559, 607, 612], "ζ = 1/2*": [-115, 22, 32, 36, 62, 76, 104, 111, 112, 132, 142, 157, 172, 196, 217, 218, 441, 455, 556, 595, 607], "ζ = 3/4*": [-115, 37, 42, 47, 72, 77, 88, 97, 105, 123, 143, 152, 158, 198, 218, 250, 440, 474, 544, 572, 607], "ζ = 1": [-115, 38, 52, 52, 58, 64, 75, 100, 104, 115, 143, 150, 162, 199, 219, 270, 440, 485, 536, 559, 607]}}, "density_of_states": {"bin_width_cm-1": 40, "percent_of_modes": [3, 14, 14, 14, 13, 7, 5, 1, 1, 2, 2, 2, 5, 7, 1, 5], "percent_imaginary": 5.5}, "mean_frequency_cm-1": null, "zero_point_energy_meV_per_atom": null, "vibrational_entropy_J_per_K_mol_atoms": null, "isochoric_heat_capacity_J_per_K_mol_atoms": null}, "structure": {"cell": {"a": 4.082, "b": 6.689, "c": 8.209}, "sites": [["Ag", "2a", 0, 0, 0], ["In", "2c", 0.5, 0.5, 0], ["F", "2d", 0.5, 0, 0.5], ["F", "4h", 0, 0.307, 0.5], ["F", "4i", 0, 0, 0.2462]], "relaxed_in": "r²SCAN", "starting_structure": "a calculated one from the Alexandria database"}, "ground_state": {"method": "r²SCAN", "program": "our DFT code", "energy_above_hull_meV_per_atom": 74, "magnetic_order": "antiferromagnetic"}, "notes_on_the_results": {"notes": ["There are imaginary modes at 6 of the 6 wavevectors that were calculated. The lowest calculated mode is 138i cm⁻¹ at q = (0, 1/2, 1/2). It has 90% of its kinetic energy on F and 10% on In, and moves the atoms mostly along a. F moves furthest. So the crystal would distort at 0 K, unless zero-point motion prevents it. Heat can make such a structure stable, which harmonic phonons can't show.", "The sums over the modes don't count as values, since they need every mode to be real. With every imaginary mode, which is 5.5% of all, taken as a real one of the same size, the sums over the zone give a mean frequency of 223 cm⁻¹, a zero-point energy of 41.5 meV per atom, and at 298 K an entropy of 33.1 and a heat capacity of 21.9 J/(K·mol of atoms). The lowest gap in the spectrum runs from 291 to 342 cm⁻¹.", "The forces are those of its calculated antiferromagnetic order at 0 K.", "The remaining notes are on the crystal's structure and ground state.", "Without a U, the gap in r²SCAN of a compound with moments on an open d shell can be several times too narrow."]}, "run_times": {"this_property": ["Our DFT code, r²SCAN single point, 69 runs (spin-polarised): from 32 s (14 atoms, 252 k-points) to 4.8 min (28 atoms, 126 k-points) on 16 vCPUs (Intel Xeon), summing to 2.1 h.", "Our DFT code, PBEsol+U single point, 4 runs (14 atoms, spin-polarised): from 9 s (30 k-points, light settings) to 13 s (48 k-points) on 4 vCPUs (Intel Xeon), summing to 44 s.", "Our DFT code, PBEsol+U single point (14 atoms, 192 k-points, spin-polarised): 12 s on 16 vCPUs (Intel Xeon).", "Our DFT code, PBEsol+U search for the lowest filling of the orbitals, 2 runs (14 atoms, 15 k-points, spin-polarised, light settings): 6 to 7 s each on 4 vCPUs (Intel Xeon).", "Our DFT code, PBEsol+U relaxation (14 atoms, 48 k-points, spin-polarised, 5 steps): 9 s on 16 vCPUs (Intel Xeon).", "Our DFT code, PBEsol+U single point with band energies, 3 runs (14 atoms, 192 k-points, spin-polarised): from 16 s (bands at 15 k-points) to 23 s (bands at 101 k-points) on 16 vCPUs (Intel Xeon), summing to 59 s.", "Our DFT code, PBEsol+U DFPT permittivity and Born charges with their ground state (14 atoms, 75 k-points, further k-points of its own for the field's response, spin-polarised): 45 s on 16 vCPUs (Intel Xeon).", "phonopy, phonon spectrum and thermal properties from given force constants (7 atoms): 2 s on 4 vCPUs (AMD EPYC).", "phonopy, phonon density of states from given force constants (7 atoms): 2 s on 4 vCPUs (AMD EPYC).", "phonopy, phonon dispersion from given force constants (7 atoms): 2 s on 4 vCPUs (AMD EPYC).", "Together these used 35 vCPU-hours."]}}